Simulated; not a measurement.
{"formula": "Pb4SnSe5", "space_group": "R-3m", "property": "electric field gradients and quadrupole couplings", "method": {"name": "r²SCAN+rVV10", "program": "dft", "known_error": "In our tests on 74 crystals, 83 quadrupole couplings of various elements lay typically 10% from the measured ones, and within 25% four times in five, though small ones can be far off."}, "notes": ["The gradients are for atoms at rest. Vzz is the tensor's principal value of largest size. A site's number counts its element's sites in the structure's order.", "Spin–orbit coupling is left out, which can move the gradients at and beside Pb and Sn. In our tests it moved some heavy elements' by next to nothing, and Bi's in Bi₂Se₃ by over half.", "We haven't compared a gradient at Pb1 and Pb2 with measurement, so the known error doesn't cover it.", "The remaining notes are on the crystal's structure and ground state.", "The ground state's two gaps alone don't show whether spin–orbit coupling has inverted the bands.", "Without spin–orbit coupling, the gap in r²SCAN+rVV10 of a compound of Pb, Bi or Po can be far wider than the real one, as it is in PbTe and Bi₂Te₃.", "With spin–orbit coupling a gap in r²SCAN+rVV10 is usually too narrow, unless the bands are inverted, so it needn't be nearer the real one than the gap without."], "structure": {"cell": {"a": 4.319, "c": 52.948}, "sites": [["Pb", "6c", 0, 0, 0.2004], ["Pb", "6c", 0, 0, 0.399], ["Sn", "3a", 0, 0, 0], ["Se", "3b", 0, 0, 0.5], ["Se", "6c", 0, 0, 0.0993], ["Se", "6c", 0, 0, 0.3016]], "relaxed_in": "r²SCAN+rVV10", "starting_structure": "a calculated one from the Materials Project"}, "values": {"sites": {"Pb1": {"Vzz_1e21_V_per_m2": -0.29, "asymmetry": 0.0, "Vzz_axis": "along c"}, "Pb2": {"Vzz_1e21_V_per_m2": -0.51, "asymmetry": 0.0, "Vzz_axis": "along c"}, "Sn": {"Vzz_1e21_V_per_m2": 0.29, "asymmetry": 0.0}, "Se1": {"Vzz_1e21_V_per_m2": 0.59, "asymmetry": 0.0}, "Se2": {"Vzz_1e21_V_per_m2": 0.59, "asymmetry": 0.0}, "Se3": {"Vzz_1e21_V_per_m2": -0.82, "asymmetry": 0.0}}}, "ground_state": {"method": "r²SCAN+rVV10", "program": "dft", "energy_above_hull_meV_per_atom": 10, "magnetic_order": "none"}, "notes_on_the_results": {"notes": ["By Löwdin's projections, Pb1's p orbital along the axis of Vzz holds 0.54 electrons, and the two across it 0.54 each on average; Pb2's p orbital along the axis of Vzz holds 0.54 electrons, and the two across it 0.54 each on average. These counts move charge from anions to cations, so they compare only between sites with like neighbours, and to about 0.03 electron. In our tests an imbalance of under 0.2 electron followed the gradient poorly."]}, "run_times": {"this_property": ["r²SCAN+rVV10 single point with electric field gradients (10 atoms, 169 k-points): 33 s on 4 vCPUs (Intel Xeon).", "r²SCAN+rVV10 single point (10 atoms, 169 k-points): 42 s on 4 vCPUs (Intel Xeon).", "Together these used 5.0 vCPU-minutes."]}}